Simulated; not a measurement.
{"material": "amorphous Hf₅₆Ta₂₇Al₁₇ oxide", "nominal_atomic_percent": {"Al": 5.57, "Hf": 18.36, "O": 67.21, "Ta": 8.85}, "how_its_cells_were_made": "The learned potential PET-MAD-S 1.6 cooled 6 melts of about 98 atoms (starting temperature 4300 to 4500 K) at 96 to 99 K/ps, with its pressure corrected to DFT's, to 45% of their starting temperature, and then to 300 K in a few ps. VASP, in r²SCAN+rVV10 without spin, then relaxed each glass's atoms and volume at 0 K. Springs kept the hot anions from pairing. So fast a quench leaves more disorder than a real glass has, and the composition may really crystallise or unmix.", "cell": "Number 1 of 6. One cell's values scatter about the glass's.", "atoms_in_the_cell": {"Al": 5, "Hf": 18, "O": 66, "Ta": 9}, "structure": {"method": "A learned potential's quench, last relaxed in r²SCAN+rVV10 by our DFT code.", "cubic_cell_side_angstrom": 10.738, "positions_angstrom": {"Al": [[0.53, 7.12, 10.28], [4.68, 4.07, 0.39], [7.76, 5.33, 0.84], [8.71, 2.98, 7.75], [5.62, 6.72, 7.76]], "Hf": [[5.75, 3.16, 8.14], [8.32, 7.93, 9.61], [0.65, 1.43, 0.23], [6.67, 7.85, 2.27], [0.51, 3.65, 3.75], [8.93, 0.65, 5.12], [3.86, 2.45, 3.37], [2.52, 8.5, 7.96], [8.75, 6.23, 4.26], [4.09, 0.44, 6.42], [1.22, 8.56, 5.38], [5.47, 9.84, 9.04], [3.99, 7.41, 10.73], [3.09, 1.47, 9.26], [10.17, 10.58, 8.12], [3.32, 10.1, 1.79], [7.05, 8.86, 6.01], [8.72, 10.27, 0.96]], "O": [[0.82, 0.98, 9.01], [2.16, 0.99, 2.81], [0.74, 9.39, 7.36], [9.24, 0.07, 3.08], [8.06, 6.09, 10.08], [6.4, 4.09, 0.66], [5.56, 9.9, 6.9], [5.41, 7.14, 6.03], [5.57, 5.11, 8.35], [4.45, 3.01, 9.77], [9.39, 1.51, 7.1], [4.4, 9.47, 0.03], [5.12, 1.06, 8.55], [7.35, 3.56, 6.86], [9.33, 1.39, 10.66], [2.04, 7.81, 9.76], [8.89, 3.93, 0.96], [1.88, 2.95, 10.17], [4.58, 0.97, 1.9], [7.23, 1.29, 1.5], [4.91, 9.42, 2.92], [2.72, 6.97, 4.34], [9.71, 9.56, 9.74], [3.57, 3.49, 1.65], [10.69, 1.79, 4.24], [4.3, 0.69, 4.49], [2.49, 0.5, 0.22], [5.85, 7.16, 0.55], [0.31, 7.57, 1.22], [7.88, 6.22, 2.33], [4.75, 4.28, 4.16], [5.23, 6.77, 3.19], [2.94, 9.42, 5.99], [2.83, 2.1, 7.26], [1.6, 4.73, 8.01], [4.45, 7.8, 8.64], [2.96, 7.92, 1.63], [0.03, 10.17, 5.04], [0.03, 7.37, 4.01], [3.51, 5.41, 0.13], [7.53, 2.66, 9.14], [6.99, 7.88, 7.98], [7.12, 5.18, 4.83], [7.01, 10.62, 4.77], [8.67, 9.81, 6.66], [7.14, 9.8, 2.16], [2.4, 3.13, 4.62], [9.64, 4.62, 3.63], [3.67, 5.09, 6.33], [5.23, 2.49, 6.26], [10.2, 7.07, 8.85], [1.68, 9.25, 3.3], [8.12, 2.4, 4.71], [3.25, 10.33, 8.37], [1.54, 5.29, 2.54], [9.43, 6.42, 6.2], [8.43, 8.3, 0.86], [0.7, 2.99, 1.7], [7.19, 9.9, 9.94], [0.74, 5.42, 10.59], [7.58, 7.97, 4.28], [9.74, 4.29, 8.11], [5.94, 2.28, 3.51], [1.48, 7.1, 6.82], [0.64, 4.51, 5.73], [0.14, 10.54, 1.34]], "Ta": [[1.85, 4.31, 0.76], [6.01, 0.3, 3.06], [10.68, 5.73, 7.41], [2.32, 3.87, 6.53], [6.57, 3.4, 5.03], [0.48, 0.15, 3.26], [7.84, 2.59, 0.33], [4.41, 6.14, 4.68], [1.4, 7.23, 2.66]]}}, "density": {"method": "The volume that VASP's r²SCAN+rVV10 gave after the learned potential's quench.", "known_error": "It was 4% from the measured density (root mean square) in 45 oxide glasses and dense films.", "g_per_cm3": 8.09}, "thermal_conductivity": {"method": "Calculated by the harmonic theory of Allen and Feldman, in r²SCAN+rVV10 without spin, by our plane-wave PAW DFT code. That relaxed the cell's atoms again at its volume, to 0.003 eV/Å, and found its force constants by perturbation theory, at 500 eV and Γ. They were interpolated to 4×4×4 wavevectors, with the long-ranged forces of the Born charges. A mode's diffusivity sums its couplings to the others by the heat flux, and we gave that sum's delta function a Gaussian's standard deviation of 1.2 meV, which is four spacings of the lower half of the modes. The modes have Bose–Einstein statistics, and the structure is frozen at every temperature. Anharmonicity, the long free paths of sound waves, any electrons' heat and a film's interfaces are left out.", "known_error": "It usually reads low, and it failed its check on films. For about 55 bulk oxide glasses at room temperature, it gave a median 0.8 of the measured value, and 0.65 to 1.1 for eight in ten. About a quarter of those were measured as diffusivities, which we multiplied by our own heat capacities. For 19 oxide and nitride films the median was 0.8 too, but that range was 0.5 to 1.6, and it predicted the changes between one laboratory's films no better than assuming none. In–Zn and In–Ga–Zn oxides read 0.45 to 0.75, and no oxide of Hf or Zr could be checked. Other temperatures are nearly unchecked, and the cold values can be much lower still, as Si₃N₄'s was at 100 K.", "at_300_k_w_per_m_k": 0.757, "along_x_y_and_z_at_300_k_w_per_m_k": [0.743, 0.759, 0.768], "by_temperature_w_per_m_k": {"100 K": 0.372, "150 K": 0.512, "200 K": 0.618, "250 K": 0.698, "300 K": 0.757, "400 K": 0.833, "500 K": 0.877, "600 K": 0.903}}, "dielectric_response": {"method": "Perturbation theory in r²SCAN+rVV10 by our DFT code, on a shifted 2×2×2 mesh, with the ions' part from the harmonic modes at Γ. One soft mode can dominate that part in a cell.", "known_error": "These weren't themselves checked against measurements. In 356 oxide cells both constants were a median 2% above those of a method in VASP, whose static constant erred by about 25% against measured oxides. That one was 1.6 to 1.8 times too high for five of nine films with much La or Zr, and only 0.4 to 0.6 of the four highest measured constants, those of Nb₂O₅, SrTa₂O₆, LaLuO₃ and a bismuth borate.", "electronic_dielectric_constant": 4.12, "static_dielectric_constant": 16.3, "mean_born_charges_e": {"Al": 3.1, "Hf": 5.07, "O": -2.39, "Ta": 5.67}}, "run_times": ["r²SCAN+rVV10 relaxation, perturbation theory with a field and Allen–Feldman sums in our DFT code (98 atoms): 746 s on 16 vCPUs (AMD EPYC)."]}